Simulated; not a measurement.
{"material": "amorphous La₂Si₂O₇", "defect": "Sr in place of La", "method": "These results are calculated by density functional theory, in the hybrid HSE06 unless a key names another functional. The film is modelled by 6 periodic cells, with no surface, which were chosen from 8 for a low energy, a wide gap and few dangling bonds. First the learned potential PET-MAD-S 1.6 quenched them from the melt at about 70 K/ps, with springs to keep hot anions from pairing. r²SCAN then aged each by keeping whichever of over 100 local disturbances lowered it, and r²SCAN+rVV10 relaxed it to zero stress. Plain r²SCAN then relaxed its atoms once more. Each site is a random La atom of a cell. The film only relaxes about the defect, and isn't melted or annealed with it, so an impurity that was there during growth may be bonded otherwise. Our plane-wave PAW DFT code relaxed each charge at fixed volume and spin, first in r²SCAN (500 eV) from distorted starts and from the neighbouring charges' structures, and then in HSE06 (450 eV) from the best of those, at Γ. Spin–orbit coupling and zero-point motion are left out. Charged cells have Kumagai and Oba's correction, and vertical levels that of Gake et al., both in our own code, with the film's dielectric constants from perturbation theory in r²SCAN, at Γ in one to three of its cells.", "known_error": "In our tests, mostly on vacancies, H and main-group guests in oxides and nitrides, a site's thermodynamic level in HSE06 moved by 0.05 eV in VASP at the same structures (root mean square), by 0.2 in a cell four times as large, and by 0.2 with 60% more starts, which moved a mean of six sites by 0.1. Most hardly moved, and a few by 1 eV or more. Those starts moved HSE06's vertical levels by 0.4 eV, and formation energies in both HSE06 and r²SCAN by 0.2, apart from two sites in Si₃N₄. Where we compared them, HSE06's gaps of such cells lay from about 1.5 eV under measured ones (SiO₂ and AlN) to about 1 over (Nb₂O₅), so whether a level near an edge is in a real film's gap isn't settled.", "check_against_measurements": "In HSE06, eleven vertical levels in amorphous oxides were 0.9 eV from measured absorption, photoemission and detrapping energies (root mean square), which misses our bar of 0.6, though an absorption also has the attraction that these leave out. The error in a change was 1.2 eV, against 2.1 for predicting none. HSE06's thermodynamic levels in two silicate glasses failed against redox potentials in melts: under 80% of pairs were in order, and changes were worse than predicting none. A melt compensates each charge and these cells don't, and the errors follow the defect's charge, by about 1 eV for each unit.", "definitions": "A level is the Fermi level at which two relaxed charges are equal in energy, whatever barrier lies between them. A vertical level keeps the atoms of its first charge, and has no attraction between electron and hole. Each method's edges are its own highest filled and lowest empty levels of the same cell with nothing added. They can be tail states, and they and the film's own traps can lie on the miscoordinated atoms that a fast quench leaves. U is the level at which a charge gains an electron less that at which it loses one. It is given only at sites where every carrier is on or beside the defect, and the spin on the Sr changes in both steps with no bond between anions made or broken, so its mean needn't be the difference of the mean levels. A carrier counts as spread if under about half of it lies in a sphere of 15 atoms' volume. So small a cell can't hold a shallow, hydrogen-like state. A state with no unpaired electron is spin-restricted. Each method has its own state of each charge, which is the lowest that it found, except that one with a spread carrier has to be 0.7 eV lower to count, and one with a carrier trapped elsewhere 0.5 eV. Charges that weren't tried can be lower, as the film itself can trap further carriers. A bond is any contact within 0.45 Å of the covalent radii's sum that no third atom bridges at over 80°. Formation energies have the Fermi level at the method's own valence edge, and exchange atoms with fcc Sr and double hcp La. They leave out what the glass itself gained, where undoing the defect shows a gain. If the Sr held all the change, its formal valence would be the charge plus 3. An atom's spin or share is that in its Voronoi cell.", "charges_tried": ["0", "−1"], "site": "5 of 6", "place_angstrom": [4.64, 8.33, 8.77], "bonds_of_the_La_that_was_there_in_r2scan": "O at 2.41, O at 2.46, O at 2.48, O at 2.57, O at 2.58, O at 2.62, O at 2.67, O at 2.83, O at 3.00 Å", "the_host_cells_atoms_by_number_of_bonds_in_r2scan": {"La": {"7": 4, "8": 13, "9": 3}, "O": {"2": 2, "3": 37, "4": 31}, "Si": {"4": 20}}, "structure_before_relaxing_made_from_the_r2scan_host": {"lattice_angstrom": [[11.786, 0.058, 0.11], [0.051, 11.281, -0.24], [0.107, -0.241, 11.636]], "positions_angstrom": {"La1": [4.78, 4.21, 3.66], "La2": [4.33, 10.48, 3.99], "La3": [0.31, 7.92, 4.21], "La4": [5.18, 3.74, 9.41], "La5": [7.48, 11.22, 8.01], "La6": [5.59, -0.11, 11.48], "La7": [0.71, 4.44, 2.29], "La8": [8.58, 6.7, 8.09], "La9": [9.68, 0.58, 11.57], "La10": [11.52, 8.8, 8.54], "La11": [2.45, 5.19, 6.98], "La12": [11.77, 4.0, 9.86], "La13": [10.41, 7.96, 0.88], "La14": [6.3, 6.34, 0.72], "La15": [2.99, 0.35, 8.51], "La16": [12.07, 11.17, 2.31], "La17": [8.87, 5.41, 3.88], "La18": [8.49, 3.2, 6.7], "La19": [7.99, 10.57, 2.6], "O20": [4.79, 10.36, 1.65], "O21": [6.49, 4.02, 1.76], "O22": [2.78, 7.4, 10.29], "O23": [6.23, 8.9, 3.96], "O24": [8.56, 5.87, 1.37], "O25": [8.06, 9.65, 6.59], "O26": [0.55, 6.13, 5.84], "O27": [2.44, 9.76, 0.33], "O28": [11.92, 0.78, 7.49], "O29": [6.97, 8.13, 9.32], "O30": [4.5, 5.45, 10.89], "O31": [4.48, 1.74, 5.13], "O32": [2.77, 1.44, 0.52], "O33": [9.53, 3.14, 4.54], "O34": [11.97, 8.89, 2.26], "O35": [10.41, 8.49, 6.34], "O36": [2.8, 3.29, 2.46], "O37": [3.59, 2.59, 7.53], "O38": [2.21, 9.66, 9.34], "O39": [0.2, 4.15, 7.41], "O40": [1.77, 1.69, 9.85], "O41": [11.02, 6.5, 8.27], "O42": [6.56, 6.21, 3.85], "O43": [0.2, 0.73, 0.2], "O44": [4.75, 5.94, 8.18], "O45": [3.5, 8.15, 1.96], "O46": [9.35, 1.18, 7.39], "O47": [9.44, 8.17, 9.94], "O48": [12.16, 8.43, 10.85], "O49": [7.64, 8.42, 0.37], "O50": [4.57, 5.13, 5.78], "O51": [6.71, 3.13, 4.75], "O52": [9.6, 1.11, 2.65], "O53": [2.24, 4.91, 9.64], "O54": [4.41, 5.82, 2.05], "O55": [9.76, 5.34, 6.28], "O56": [11.77, 2.39, 3.24], "O57": [9.77, 10.25, 0.97], "O58": [2.67, 7.62, 7.2], "O59": [8.24, 7.52, 5.2], "O60": [10.84, 5.45, 0.23], "O61": [4.05, 9.81, 6.74], "O62": [7.81, 10.37, 10.43], "O63": [10.66, 1.94, 9.59], "O64": [0.79, 3.28, 0.23], "O65": [5.9, 7.36, 6.23], "O66": [2.18, 6.11, 0.66], "O67": [10.77, 6.39, 3.15], "O68": [6.58, 1.52, 6.77], "O69": [6.47, 0.42, 4.32], "O70": [4.89, 1.89, 2.09], "O71": [7.13, 4.95, 10.31], "O72": [6.96, 5.07, 7.14], "O73": [2.68, 8.84, 4.7], "O74": [7.47, 2.58, 9.24], "O75": [2.68, 0.6, 3.01], "O76": [1.42, 9.88, 6.72], "O77": [2.5, 3.5, 5.28], "O78": [9.9, 3.74, 2.1], "O79": [10.26, 10.76, 8.91], "O80": [7.21, 1.38, 1.05], "O81": [5.1, -0.34, 9.29], "O82": [2.03, 6.26, 3.23], "O83": [5.51, 2.39, 11.3], "O84": [0.24, 10.82, 4.57], "O85": [9.04, 3.42, 11.34], "O86": [2.29, 0.83, 6.03], "O87": [9.29, 4.47, 8.9], "O88": [9.38, 9.58, 4.1], "O89": [4.91, 8.66, 11.22], "Si90": [6.12, 2.6, 1.15], "Si91": [6.63, 7.56, 4.73], "Si92": [2.94, 5.83, 10.77], "Si93": [0.93, 11.26, 5.9], "Si94": [3.02, 6.6, 2.03], "Si95": [10.56, 0.88, 8.4], "Si96": [10.17, 2.49, 3.23], "Si97": [5.58, 5.83, 6.78], "Si98": [6.15, 1.7, 5.23], "Si99": [3.16, 2.26, 5.98], "Si100": [2.76, 8.93, 6.3], "Si101": [3.22, 1.8, 2.07], "Si102": [3.91, 9.25, 0.87], "Si103": [1.92, 8.78, 10.65], "Si104": [1.44, 1.59, 11.42], "Si105": [9.08, 8.95, 5.56], "Si106": [8.24, 3.81, 9.94], "Si107": [8.0, 8.72, 10.49], "Si108": [11.24, 5.53, 6.93], "Si109": [9.53, 4.71, 0.82], "Sr110": [4.64, 8.33, 8.77]}}, "gap_in_hse06_ev": 5.53, "gap_in_r2scan_ev": 4.51, "levels": [{"charges": "0/−1", "above_valence_edge_in_hse06_ev": 1.19, "below_conduction_edge_in_hse06_ev": 4.34, "above_valence_edge_in_r2scan_ev": 0.6, "notes_on_hse06": ["Here a carrier lies mainly on the film's atoms beyond the defect's first neighbours at charge 0, in a trap that the film has anyway or that the defect made."]}], "states_in_hse06": [{"charge": "0", "unpaired_electrons": 1, "carriers": "some trapped elsewhere in the film", "lowest_of_the_charges_tried_at_fermi_levels": "below 1.19 eV", "formation_energy_in_r2scan_ev": 3.02, "bonds_of_the_added_Sr": "O at 2.43, O at 2.48, O at 2.51, O at 2.63, O at 2.67, O at 2.67, O at 2.90 Å", "atoms_with_most_spin": [{"atom": "O57", "spin": 0.75, "from_the_added_atom_angstrom": 6.3, "bonds": "La at 2.46, La at 2.46, La at 2.46 Å"}, {"atom": "O49", "spin": 0.21, "from_the_added_atom_angstrom": 4.6, "bonds": "Si at 1.64, La at 2.58, La at 2.80 Å"}], "other_minima": [{"uncorrected_energy_over_this_in_hse06_ev": 1.2, "unpaired_electrons": 1}], "unpaired_electrons_tried_in_either_method": [1], "starts": {"HSE06": 3, "r²SCAN": 10}, "largest_force_ev_per_angstrom": 0.04, "relaxed_positions_of_atoms_that_moved_over_0.15_angstrom": {"La1": [4.85, 4.35, 3.59], "La3": [0.48, 7.8, 4.14], "La5": [7.62, 10.98, 7.87], "La6": [5.72, -0.22, 11.53], "La8": [8.44, 6.57, 8.38], "La9": [9.58, 0.68, 11.67], "La11": [2.38, 5.35, 6.87], "La14": [6.3, 6.5, 0.51], "La15": [3.11, 0.29, 8.59], "La16": [12.36, 11.33, 2.5], "La17": [9.06, 5.47, 3.86], "La19": [8.17, 10.52, 3.15], "O21": [6.32, 4.1, 1.55], "O25": [8.6, 8.81, 7.39], "O26": [0.3, 5.92, 5.58], "O27": [2.52, 9.8, 0.18], "O28": [11.82, 1.14, 7.57], "O29": [7.0, 7.96, 9.72], "O31": [4.48, 1.62, 5.25], "O32": [2.6, 1.37, 0.7], "O34": [11.54, 9.17, 2.48], "O35": [10.8, 8.68, 5.98], "O37": [3.74, 2.63, 7.63], "O40": [1.72, 1.47, 9.93], "O41": [10.87, 6.59, 8.09], "O42": [6.81, 6.23, 3.91], "O43": [0.05, 0.72, 0.35], "O44": [4.59, 6.05, 8.03], "O45": [3.12, 8.27, 2.08], "O46": [9.24, 1.25, 7.64], "O47": [9.52, 8.09, 10.14], "O49": [7.78, 8.62, 0.57], "O50": [4.55, 5.5, 5.57], "O54": [4.56, 6.14, 2.07], "O55": [9.58, 5.29, 6.29], "O57": [9.39, 10.09, 1.06], "O58": [2.05, 7.72, 6.92], "O59": [8.51, 7.86, 4.87], "O61": [3.91, 9.74, 6.77], "O63": [10.6, 1.9, 9.83], "O65": [6.33, 7.3, 6.32], "O67": [10.92, 6.38, 2.91], "O68": [6.7, 1.31, 6.66], "O69": [6.4, 0.5, 4.13], "O71": [7.25, 5.03, 10.21], "O72": [6.73, 4.88, 7.27], "O73": [2.46, 9.17, 4.69], "O75": [2.77, 0.73, 3.18], "O76": [1.3, 10.19, 6.81], "O77": [2.7, 3.59, 5.36], "O80": [7.19, 1.51, 0.88], "O81": [5.24, -0.41, 9.34], "O82": [2.14, 6.14, 3.23], "O83": [5.35, 2.29, 11.17], "O84": [0.13, 11.33, 4.66], "O86": [2.26, 1.03, 6.22], "O87": [9.37, 4.32, 8.9], "O88": [8.75, 10.4, 5.34], "O89": [4.97, 8.32, 11.55], "Si90": [6.0, 2.65, 0.98], "Si91": [6.84, 7.6, 4.75], "Si93": [0.84, 11.58, 6.02], "Si95": [10.54, 0.94, 8.54], "Si99": [3.26, 2.33, 6.11], "Si100": [2.51, 9.12, 6.31], "Si104": [1.33, 1.49, 11.48], "Si105": [9.24, 8.97, 5.91], "Si107": [8.11, 8.74, 10.62], "Si108": [11.1, 5.51, 6.86]}}, {"charge": "−1", "unpaired_electrons": 0, "lowest_of_the_charges_tried_at_fermi_levels": "above 1.19 eV", "formation_energy_in_r2scan_ev": 3.62, "correction_included_in_hse06_ev": 0.22, "bonds_of_the_added_Sr": "O at 2.48, O at 2.49, O at 2.53, O at 2.68, O at 2.69, O at 2.81, O at 2.81, O at 2.93, O at 3.01 Å", "unpaired_electrons_tried_in_either_method": [0], "starts": {"HSE06": 2, "r²SCAN": 8}, "largest_force_ev_per_angstrom": 0.017, "relaxed_positions_of_atoms_that_moved_over_0.15_angstrom": {"La8": [8.48, 6.63, 8.23], "La14": [6.29, 6.43, 0.53], "O23": [6.14, 8.85, 4.09], "O25": [8.23, 9.38, 6.95], "O27": [2.69, 9.79, 0.1], "O29": [7.02, 7.94, 9.57], "O30": [4.47, 5.29, 10.86], "O35": [10.6, 8.59, 6.17], "O38": [2.08, 9.62, 9.24], "O44": [4.69, 5.8, 8.14], "O45": [3.21, 8.25, 2.06], "O49": [7.79, 8.49, 0.5], "O54": [4.5, 6.04, 2.06], "O59": [8.34, 7.63, 5.09], "O65": [6.08, 7.26, 6.35], "O72": [6.9, 4.91, 7.2], "O88": [9.16, 9.96, 4.36], "O89": [5.05, 8.19, 11.53]}}]}